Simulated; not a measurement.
{"formula": "MoNi4Pt3", "space_group": "Immm", "property": "orbital make-up of the electronic states", "method": {"name": "r²SCAN, with Löwdin's projections of the states", "program": "our DFT code", "known_error": "In our tests on 61 crystals, our DFT code and VASP agreed within 0.05 eV on a centre and 1 point on a share nine times in ten, but another choice of orbitals often changes a share by 10 to 60% of itself, and typically moves a centre by 0.1 eV, or by 0.3 for an early metal's d and 0.7 for a metal's p."}, "notes": ["Our DFT code projects the states on free atoms' orbitals, made orthogonal by Löwdin's method, and our own script averages over energy, so counts and shares are approximate.", "A shell's centre is the mean energy of the middle 80% of its filled states, over all its element's atoms, and its marks are the means around their 10% and 90% points. Its count includes its share of the bonds, so a formally empty shell has one too.", "Energies are from the Fermi level, and states are counted down to −12 eV, or −17 for Mo 4d. A shell may have gaps between its marks, so its centre is a mean and needn't be a level. Weight in a distant band can pull a mark far out, and the centre too.", "Densities of states are of both spins, and are converged to about 5%, except beside narrow peaks and in dips. Those at the Fermi level are averaged over about 0.1 eV, so beside a steep edge they take in its tail.", "The rest of the states lies in shells that aren't named, such as most elements' outer s, or in no orbital, as between the atoms. Most metals' empty p shells aren't projected on, so their neighbours' counts and shares take in part of that weight.", "These states are calculated without spin–orbit coupling, which would split Pt 5d.", "The remaining notes are on the crystal's structure and ground state.", "r²SCAN can give a metal moments that are too large, or that the real one lacks, and can choose the wrong order."], "caution": "The crystal's structure or ground state is in some doubt; see the notes after the results.", "structure": {"cell": {"a": 3.731, "b": 3.782, "c": 14.81}, "sites": [["Mo", "2a", 0, 0, 0], ["Ni", "4i", 0, 0, 0.2535], ["Ni", "4j", 0.5, 0, 0.3721], ["Pt", "2c", 0.5, 0.5, 0], ["Pt", "4j", 0.5, 0, 0.1324]], "relaxed_in": "r²SCAN", "starting_structure": "a calculated one from the Alexandria database"}, "values": {"filled_shells": {"Mo 4d": {"electrons_per_atom": 5.2, "centre_eV": -3.53, "lower_mark_eV": -6.7, "upper_mark_eV": -0.5}, "Ni 3d": {"electrons_per_atom": 8.8, "centre_eV": -2.0, "lower_mark_eV": -4.2, "upper_mark_eV": -0.6}, "Pt 5d": {"electrons_per_atom": 8.9, "centre_eV": -4.26, "lower_mark_eV": -6.4, "upper_mark_eV": -1.3}}, "states_at_the_fermi_level_per_eV_per_atom": 1.26, "mean_states_per_eV_per_atom_in_ranges_from_the_fermi_level": {"−1.5 to 0 eV": 1.44, "−0.3 to 0 eV": 1.15, "0 to 0.3 eV": 1.18, "0 to 1.5 eV": 0.83}, "shares_at_the_fermi_level_percent": {"Ni 3d": 60, "Pt 5d": 18, "Mo 4d": 15, "the rest": 7}, "states_at_the_fermi_level_per_eV_per_atom_of_its_element": {"Mo 4d": 1.49, "Ni 3d": 1.5, "Pt 5d": 0.61}}, "ground_state": {"method": "r²SCAN", "program": "our DFT code", "energy_above_hull_meV_per_atom": 97, "magnetic_order": "ferromagnetic", "kind_of_order_is_decided_in_this_method": false}, "notes_on_the_results": {"notes": ["Within 1.5 eV of the Fermi level the density of states, per eV and atom and averaged over about 0.1 eV, is highest (2.11) at the lower end of that range. Within 1.5 eV of the Fermi level it is lowest (0.44) at +1.40 eV.", "The remaining notes are on the crystal's structure and ground state.", "The magnetic order is undecided, since the lowest states are too close to rank with confidence."]}, "run_times": {"this_property": ["Our DFT code, r²SCAN single point with density of states (8 atoms, 10×10×10 k-mesh, 18×18×18 k-mesh for the density of states, spin-polarised): 2.9 min on 16 vCPUs (Intel Xeon)."]}}